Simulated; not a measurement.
{"formula": "La3Al2Si4", "space_group": "C2/m", "property": "relaxed structure and formation energy", "method": {"name": "r²SCAN", "program": "dft", "known_error": "On alloys and other crystals with few anions or none in our tests, it missed measured formation enthalpies by 0.05 eV per atom and volumes by 1.5% on average. Its competing phases and elements may have used any of our builds. Put on one zero, their energies agreed within 0.13 meV per atom in nine of ten, but about one magnetic run in fifty ended in another state."}, "notes": ["A learned potential took the relaxation's first steps, and DFT finished it. No distortion of lower symmetry was looked for, except any that an order of spins or orbitals brings, so the crystal may be unstable against one.", "The hull is built from a list of measured and predicted phases of these elements, in the same method. Most of those were relaxed by a learned potential and then loosely by DFT, which in a few left the potential's cell as it was.", "The states at the Fermi level are averaged over about 0.1 eV.", "A label such as La1 counts that element's sites, in the structure's order.", "The formation energy is relative to double hcp La, fcc Al and diamond Si.", "Our list of phases has no other structure of this formula, so none was compared."], "structure": {"cell": {"a": 11.457, "b": 4.219, "c": 8.487, "beta": 97.67}, "sites": [["La", "2a", 0, 0, 0], ["La", "4i", 0.3341, 0, 0.3302], ["Al", "4i", 0.3882, 0, 0.7233], ["Si", "4i", 0.0576, 0, 0.3927], ["Si", "4i", 0.2776, 0, 0.9501]], "relaxed_in": "r²SCAN", "before_relaxation": {"source": "a calculated one from the Alexandria database", "space_group": "C2/m", "cell": {"a": 11.386, "b": 4.236, "c": 8.465, "beta": 98.45}, "sites": [["La", "2a", 0, 0, 0], ["La", "4i", 0.3345, 0, 0.3297], ["Al", "4i", 0.3873, 0, 0.7227], ["Si", "4i", 0.0569, 0, 0.3915], ["Si", "4i", 0.278, 0, 0.9511]]}}, "values": {"formation_energy_eV_per_atom": -0.697, "energy_above_hull_meV_per_atom": 35, "cohesive_energy_eV_per_atom": 4.88, "band_gap_eV": 0.0, "states_at_fermi_level_per_eV_per_atom": 0.53, "unenhanced_sommerfeld_coefficient_mJ_per_K2_per_mol_of_atoms": 1.26, "density_g_per_cm3": 4.76, "volume_Å3_per_atom": 22.59, "magnetic_order": "none", "dimensions_of_bonding": 3, "is_polar": false, "nearest_neighbours_Å": {"Si–Si": 2.39, "Al–Si": 2.44, "La–Si": 3.2}, "neighbours": {"La1": "8 Si (2 at 3.26, 4 at 3.29 and 2 at 3.31 Å) and 4 Al at 3.29 Å", "La2": "8 Si (1 at 3.20, 3 at 3.28 and 4 at 3.31 Å) and 4 Al (1 at 3.27, 2 at 3.29 and 1 at 3.31 Å)", "Al": "3 Si at 2.44 Å and 6 La (1 at 3.27, 4 at 3.29 and 1 at 3.31 Å)", "Si1": "1 Si at 2.39 Å, 2 Al at 2.44 Å and 6 La (3 at 3.28 and 3 at 3.31 Å)", "Si2": "2 Si at 2.39 Å, 1 Al at 2.44 Å and 6 La at 3.20 to 3.31 Å"}, "lowest_mixture_of_other_formulas": [{"formula": "LaAlSi", "space_group": "I4_1md", "share_of_atoms": 0.667, "formation_energy_eV_per_atom": -0.745, "structure_is_from": "the Materials Project"}, {"formula": "LaSi2", "space_group": "I4_1/amd", "share_of_atoms": 0.333, "formation_energy_eV_per_atom": -0.705, "structure_is_from": "the Materials Project"}], "energy_above_that_mixture_meV_per_atom": 35}, "notes_on_the_results": {"notes": ["The relaxed crystal is itself among the listed phases, one from Alexandria.", "No lower state came from starting with parallel or opposed spins."]}, "run_times": {"relaxation_and_ground_state": ["The learned potential PET-MAD, first guess at the structure, which DFT may not use (9 atoms): 19 s on 4 vCPUs (AMD EPYC).", "r²SCAN single point, 4 runs (9 atoms): from 10 s (200 k-points, light settings) to 12 s (192 k-points, light settings) on 4 vCPUs (AMD EPYC), summing to 44 s.", "r²SCAN single point, 9 runs: from 7 s (9 atoms, 162 k-points, spin-polarised, light settings) to 14 s (18 atoms, 100 k-points, spin-polarised, light settings) on 16 vCPUs (AMD EPYC), summing to 96 s.", "r²SCAN relaxation, 2 runs (9 atoms): 9 s (200 k-points, 5 steps) and 20 s (480 k-points, 4 steps) on 16 vCPUs (AMD EPYC).", "r²SCAN single point with band energies (9 atoms, 240 k-points, bands at 347 k-points): 13 s on 16 vCPUs (AMD EPYC).", "Together these used 41 vCPU-minutes."]}}